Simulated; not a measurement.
{"formula": "CuCoP2O7", "space_group": "P1", "property": "relaxed structure and formation energy", "method": {"name": "r²SCAN+U (U = 2.3 eV on Co)", "program": "dft", "known_error": "On oxides and halides with a U in our tests, it missed measured formation enthalpies by 0.03 eV per atom and volumes by 1% on average. Its competing phases and elements may have used one too. Put on one zero, their energies agreed within 0.13 meV per atom in nine of ten, but about one magnetic run in fifty ended in another state."}, "notes": ["A learned potential took the relaxation's first steps, and DFT finished it. No distortion of lower symmetry was looked for, except any that an order of spins or orbitals brings, so the crystal may be unstable against one.", "The hull is built from a list of measured and predicted phases of these elements, in the same method. Most of those were relaxed by a learned potential and then loosely by DFT, which in a few left the potential's cell as it was.", "The energies of the metals with a U, and of O₂, F₂ and Cl₂, each have a shift that is fitted to measured formation enthalpies.", "A label such as P1 counts that element's sites, in the structure's order.", "The formation energy is relative to fcc Cu, Co's fitted energy, black P (measured enthalpies usually start from red P or else from white P, which lies higher) and O₂'s fitted energy.", "r²SCAN binds monovalent Cu in oxides too weakly against divalent Cu and the metal, by about 0.1 eV for each Cu atom in our test against measurement. So it makes Cu₂O unstable against CuO and Cu, though the real one is stable.", "Its gap is called direct or indirect in the zone of the magnetic cell, which is twice as large as the crystal's primitive cell and folds its bands.", "r²SCAN+U can choose the wrong magnetic order, or give one to a crystal that really has none."], "caution": "Some of these results are doubtful; see the notes after them.", "values": {"formation_energy_eV_per_atom": -2.003, "energy_above_hull_meV_per_atom": 25, "band_gap_eV": 1.3, "gap_is_direct": false, "least_direct_gap_eV": 1.33, "density_g_per_cm3": 4.08, "volume_Å3_per_atom": 10.96, "magnetic_order": "antiferromagnetic", "kind_of_order_is_decided_in_this_method": true, "net_moment_μB_per_formula_unit": 0.0, "dimensions_of_bonding": 3, "is_polar": true, "nearest_neighbours_Å": {"P–O": 1.51, "Cu–O": 1.91, "Co–O": 1.96}, "neighbours": {"Cu": "6 O (4 at 1.91 to 2.06 and 2 at 2.45 to 2.52 Å)", "Co": "6 O (5 at 1.96 to 2.16 and 1 at 2.79 Å) [1 more O at 3.29 Å]", "P1 and P2": "4 O at 1.51 to 1.58 Å", "O1": "1 P at 1.51 Å, 1 Cu at 1.91 Å (P–O–Cu 138°) and 1 Co at 2.79 Å", "O2 and O6": "1 P at 1.51 Å, 1 Co at 1.96 to 2.00 Å (P–O–Co 129 to 140°) and 1 Cu at 2.45 to 2.52 Å", "O3, O5 and O7": "1 P at 1.53 to 1.54 Å, 1 Co at 2.05 to 2.16 Å and 1 Cu at 1.96 to 2.06 Å", "O4": "2 P at 1.57 and 1.58 Å (173° apart)"}, "shortest_distances_of_other_pairs_Å": {"Cu–Co": 3.14}, "lowest_mixture_of_other_formulas": [{"formula": "Co2P2O7", "space_group": "P2_1/c", "share_of_atoms": 0.5, "formation_energy_eV_per_atom": -2.133, "structure_is_from": "the Materials Project"}, {"formula": "Cu2P2O7", "space_group": "C2/c", "share_of_atoms": 0.5, "formation_energy_eV_per_atom": -1.905, "structure_is_from": "the Materials Project"}], "energy_above_that_mixture_meV_per_atom": 17}, "measured": ["Measured: volume 10.79 Å³/atom (293 K, diffraction)."], "structure": {"cell": {"a": 4.553, "b": 5.234, "c": 5.409, "alpha": 101.3, "beta": 100.85, "gamma": 101.11}, "sites": [["Cu", "1a", 0, 0, 0], ["Co", "1a", 0.9899, 0.6452, 0.4061], ["P", "1a", 0.4231, 0.512, 0.8951], ["P", "1a", 0.6039, 0.0998, 0.4764], ["O", "1a", 0.2427, 0.3544, 0.0471], ["O", "1a", 0.2398, 0.671, 0.7518], ["O", "1a", 0.2906, 0.9322, 0.3091], ["O", "1a", 0.5322, 0.3079, 0.6959], ["O", "1a", 0.7277, 0.6954, 0.068], ["O", "1a", 0.7883, 0.2534, 0.325], ["O", "1a", 0.7876, 0.9318, 0.6182]], "relaxed_in": "r²SCAN+U (U = 2.3 eV on Co)", "before_relaxation": {"source": "a calculated one from the Alexandria database", "space_group": "P1", "cell": {"a": 4.642, "b": 5.259, "c": 5.547, "alpha": 100.53, "beta": 102.18, "gamma": 101.37}, "sites": [["Cu", "1a", 0, 0, 0], ["Co", "1a", 0.9757, 0.6617, 0.4159], ["P", "1a", 0.4127, 0.5152, 0.8988], ["P", "1a", 0.59, 0.1117, 0.4898], ["O", "1a", 0.2271, 0.3624, 0.0471], ["O", "1a", 0.2378, 0.6767, 0.7506], ["O", "1a", 0.2788, 0.9401, 0.3169], ["O", "1a", 0.5135, 0.2984, 0.7142], ["O", "1a", 0.7173, 0.7001, 0.0714], ["O", "1a", 0.7664, 0.2776, 0.3484], ["O", "1a", 0.7764, 0.9371, 0.6215]]}}, "notes_on_the_results": {"notes": ["Through its 6 O, Cu shares edges with 3 Co, and corners with 6 P. Through its 6 O, Co shares edges with 3 Cu, and corners with 6 P. Through its 4 O, each P shares corners with 3 Cu, 3 Co and 1 P (P–O–P 173°).", "The crystal lies 25 meV per atom above another structure of this formula, one built by analogy with a form of ZnCoP₂O₇, in space group P2_1/c. That structure has a formation energy of −2.027 eV per atom and 10.9 Å³ per atom, and is listed with 44 atoms in its primitive cell. On its own mesh of k-points, that structure's gap is 1.4 eV in r²SCAN+U (a full calculation may find another magnetic order, and a gap that differs by about 1 eV).", "Another structure of this formula, one from the Materials Project in space group C2, is level with the crystal, and has nearly the same volume.", "Occupations of the d shells' natural orbitals, out of 1 for each spin, with U = 2.3 eV on Co: Co, majority 1.00 × 3, 0.99 × 2 and minority 1.00, 0.99, 0.12, 0.06, 0.04.", "The electrons with a U may settle in several states, and this is the lowest that a search found in this cell.", "The crystal has moments on Cu, which has no U, and in our tests on such compounds the gap in r²SCAN+U was typically a third of HSE06's."]}, "run_times": {"relaxation_and_ground_state": ["The learned potential PET-OMat, first guess at the structure, which DFT may not use (11 atoms): 12 s on 4 vCPUs (AMD EPYC).", "r²SCAN+U single point, 6 runs: from 21 s (22 atoms, 24 k-points, spin-polarised, light settings) to 48 s (11 atoms, 80 k-points, spin-polarised) on 4 vCPUs (AMD EPYC), summing to 3.5 min.", "r²SCAN+U single point, 25 runs (spin-polarised): from 16 s (11 atoms, 180 k-points, light settings) to 67 s (11 atoms, 384 k-points) on 16 vCPUs (AMD EPYC), summing to 11 min.", "r²SCAN+U search for the lowest filling of the orbitals, 2 runs (spin-polarised, light settings): 42 s (22 atoms, 18 k-points) and 3.9 min (11 atoms, 36 k-points) on 4 vCPUs (AMD EPYC).", "r²SCAN+U relaxation, 2 runs (spin-polarised, 8 steps): 43 s (22 atoms, 40 k-points) and 50 s (11 atoms, 180 k-points) on 16 vCPUs (AMD EPYC).", "r²SCAN+U single point with band energies, 3 runs (22 atoms, 168 k-points, spin-polarised): from 38 s (bands at 15 k-points) to 75 s (bands at 153 k-points) on 16 vCPUs (AMD EPYC), summing to 2.6 min.", "Together these used 4.7 vCPU-hours."]}}